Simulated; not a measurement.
{"formula": "Zr2Si", "space_group": "I4/mcm", "property": "core-level binding energy in X-ray photoemission", "of": {"line": "Zr 3d5/2"}, "method": {"name": "HSE06 without the valence electrons' spin–orbit coupling, with a core electron lifted to the Fermi level on one atom in a supercell of 24 atoms, and the valence electrons relaxed (ΔSCF)", "program": "dft", "known_error": "In our tests without moments, this calculation in HSE06 put 15 measured lines of elements past Ti too low by 0.4 to 2.8 eV, so only differences between one element's crystals should be set against measurements."}, "notes": ["The energies are the calculation's own, with no measured line to set their scale. In the supercell, the DFT code's search for a lower state of the electrons was off. Satellites, vibrations and surfaces are left out."], "structure": {"cell": {"a": 6.628, "c": 5.298}, "sites": [["Zr", "8h", 0.1575, 0.6575, 0], ["Si", "4a", 0, 0, 0.25]], "relaxed_in": "r²SCAN", "starting_structure": "a measured one from the Crystallography Open Database"}, "values": {"binding_energy_from_the_fermi_level_eV": 177.57, "counted_from": "the Fermi level"}, "ground_state": {"method": "r²SCAN", "program": "dft", "energy_above_hull_meV_per_atom": 0, "magnetic_order": "none"}, "notes_on_the_results": {"notes": ["The same calculation in plain r²SCAN gives 178.94 eV. Part of that difference is the core's own, and alike in all of the element's crystals."]}, "run_times": {"this_property": ["HSE06 single point (6 atoms, 300 k-points): 15 min on 16 vCPUs (AMD EPYC).", "HSE06 ΔSCF core-level binding energy from a ground state and a spin-polarised core-hole run (24 atoms, 75 k-points): 16 min on 32 vCPUs (AMD EPYC).", "r²SCAN single point (6 atoms, 300 k-points): 7 s on 4 vCPUs (AMD EPYC).", "r²SCAN ΔSCF core-level binding energy from a ground state and a spin-polarised core-hole run (24 atoms, 75 k-points): 53 s on 16 vCPUs (AMD EPYC).", "Together these used 13 vCPU-hours."]}}